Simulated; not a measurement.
{"formula": "MgTe", "space_group": "P6_3/mmc", "property": "Seebeck coefficient against doping and temperature", "of": {"carriers": "holes"}, "method": {"name": "Boltzmann equation at a constant relaxation time, on HSE06's bands with spin–orbit coupling, as our own script fitted them to its levels and r²SCAN's", "program": "The DFT code and BoltzTraP2 26.3.1"}, "notes": ["BoltzTraP2 interpolated the bands from 128 k-points that symmetry leaves distinct, and misses further points near the edges by about 1 meV.", "Each mass is that of one parabolic band with as many holes and the same conductivity or Seebeck coefficient.", "The values without an axis are for grains of all orientations side by side.", "While one sign of carrier conducts, the coefficient depends on how the relaxation time changes with energy, and not on its length. The second set of values has scattering in proportion to the density of states, which in doped crystals missed measurements by more, nearly always falling short, and sometimes had the wrong sign.", "Doping only moves the Fermi level in the static crystal's bands, which is crude at 10²¹ per cm³. Phonon drag and polarons are left out, and whether the crystal can be so doped or so heated isn't calculated.", "The remaining notes are on the crystal's structure and ground state.", "The gap in r²SCAN+rVV10 is typically 20 to 30% too narrow, by our tests.", "With spin–orbit coupling a gap in r²SCAN+rVV10 is usually too narrow, so it needn't be nearer the real one than the gap without."], "caution": "Some of these results are doubtful; see the notes after them.", "structure": {"cell": {"a": 4.191, "c": 6.839}, "sites": [["Mg", "2a", 0, 0, 0], ["Te", "2c", "1/3", "2/3", 0.25]], "relaxed_in": "r²SCAN+rVV10", "starting_structure": "a calculated one from the Open Quantum Materials Database"}, "values": {"net_doping_per_cm3": [1e+18, 1e+19, 1e+20, 1e+21], "seebeck_coefficient_microvolt_per_K": {"300 K": [465, 272, 114, 39], "600 K": [578, 382, 201, 75], "900 K": [644, 450, 260, 108]}, "seebeck_coefficient_with_scattering_by_density_of_states_microvolt_per_K": {"300 K": [386, 199, 60, 20], "600 K": [500, 304, 132, 40], "900 K": [558, 371, 187, 59]}, "seebeck_coefficient_by_axis_microvolt_per_K": {"a": {"300 K": [510, 319, 158, 45], "600 K": [633, 436, 246, 86], "900 K": [687, 493, 298, 122]}, "c": {"300 K": [451, 257, 91, 28], "600 K": [547, 350, 168, 57], "900 K": [608, 412, 224, 86]}}, "conductivity_over_relaxation_time_1e18_per_ohm_m_s": {"300 K": [0.05, 0.49, 4.0, 31], "600 K": [0.04, 0.39, 3.6, 30], "900 K": [0.035, 0.35, 3.4, 29]}, "conductivity_over_relaxation_time_by_axis_1e18_per_ohm_m_s": {"a": {"300 K": [0.018, 0.18, 2.0, 28], "600 K": [0.022, 0.22, 2.3, 28], "900 K": [0.024, 0.24, 2.5, 28]}, "c": {"300 K": [0.11, 1.1, 8.0, 35], "600 K": [0.076, 0.74, 6.3, 34], "900 K": [0.057, 0.57, 5.1, 33]}}, "undoped_seebeck_coefficient_microvolt_per_K": {"600 K": -487, "900 K": -363}, "undoped_seebeck_coefficient_with_scattering_by_density_of_states_microvolt_per_K": {"600 K": -871, "900 K": -643}, "undoped_seebeck_coefficient_by_axis_microvolt_per_K": {"a": {"600 K": -705, "900 K": -433}, "c": {"600 K": -256, "900 K": -280}}, "undoped_conductivity_over_relaxation_time_1e18_per_ohm_m_s": {"600 K": 3.1e-05, "900 K": 0.0033}, "undoped_conductivity_over_relaxation_time_by_axis_1e18_per_ohm_m_s": {"a": {"600 K": 2.4e-05, "900 K": 0.0027}, "c": {"600 K": 4.5e-05, "900 K": 0.0045}}, "undoped_carriers_of_each_sign_per_cm3": {"600 K": 230000000000000.0, "900 K": 2.5e+16}, "fermi_level_below_the_valence_band_top_eV": {"300 K": [-0.07, -0.01, 0.08, 0.3], "600 K": [-0.21, -0.09, 0.04, 0.3], "900 K": [-0.38, -0.2, -0.01, 0.28]}, "conductivity_mass_in_electron_masses": {"300 K": [0.56, 0.58, 0.7, 0.92], "600 K": [0.71, 0.72, 0.77, 0.93], "900 K": [0.8, 0.8, 0.83, 0.96]}, "seebeck_mass_in_electron_masses": {"300 K": [0.8, 0.81, 0.91, 1.3], "600 K": [0.96, 0.97, 1.0, 1.3], "900 K": [1.1, 1.1, 1.1, 1.3]}, "highest_power_factor_over_relaxation_time_1e10_W_per_m_K2_s": {"300 K": 5.7, "600 K": 18, "900 K": 35}, "doping_at_that_power_factor_per_cm3": {"300 K": 4e+20, "600 K": 5e+20, "900 K": 8e+20}, "seebeck_coefficient_at_that_power_factor_microvolt_per_K": {"300 K": 66, "600 K": 109, "900 K": 121}, "with_a_coefficient_of_at_least_100_microvolt_per_K": {"highest_power_factor_over_relaxation_time_1e10_W_per_m_K2_s": {"300 K": 5.2}, "doping_at_that_power_factor_per_cm3": {"300 K": 6e+19}, "seebeck_coefficient_at_that_power_factor_microvolt_per_K": {"300 K": 139}}, "gap_of_these_bands_eV": 1.24}, "ground_state": {"method": "r²SCAN+rVV10", "program": "dft", "energy_above_hull_meV_per_atom": 23, "magnetic_order": "none"}, "notes_on_the_results": {"notes": ["The bands are r²SCAN's, corrected by a fit to HSE06's own levels at 56 k-points. Near the edges the fit misses a point that is left out of it by about 2 meV, on average.", "The bands have a gap of 1.24 eV, against a gap of 1.16 eV in r²SCAN with spin–orbit coupling.", "Within 0.3 eV of their top, the valence bands have maxima at Γ (one valley) and at Γ (one valley, 0.12 eV lower).", "The undoped values hang on the gap, and the coefficient above all on the assumption that electrons and holes have the same relaxation time. At 600 and 900 K they hold only for a perfect crystal, since a real one's defects can outnumber so few carriers. At 600 K the coefficient can be tens of μV/K off, since the sums count no state over 18 kT from the Fermi level. At 300 K the gap is too wide for the sums to give them.", "The highest power factor is sought among the dopings of 10¹⁷ to 10²¹ per cm³ that give the coefficient the carriers' own sign, and leave the Fermi level within 0.5 eV of the gap. At 300 K its coefficient is under 100 μV/K in size, so the carriers' own conduction of heat would leave a poor thermoelectric.", "The remaining notes are on the crystal's structure and ground state.", "The crystal lies 23 meV per atom above another structure of this formula, a measured one (COD 1538744) in space group P6_3mc."], "on_the_method": {"known_error": "In our only tests with gaps over 1 eV in r²SCAN, on three oxides and TiCoSb, whose gaps reach 2.2 eV, it fell short of all 14 measured coefficients, typically by a third."}}, "run_times": {"this_property": ["r²SCAN single point, 2 runs (4 atoms): 4 s (144 k-points) and 6 s (486 k-points) on 4 vCPUs (AMD EPYC).", "r²SCAN single point with band energies, 2 runs (4 atoms, 144 k-points): 3 s (bands at 21 k-points) and 7 s (bands at 65 k-points) on 4 vCPUs (AMD EPYC).", "r²SCAN+SOC single point with band energies, 6 runs (4 atoms, 144 k-points): from 7 s (bands at 5 k-points) to 14 s (bands at 48 k-points) on 4 vCPUs (AMD EPYC), summing to 57 s.", "Gaussian-process model of a hybrid's correction to the bands, 3 runs: 1 to 2 s each on 4 vCPUs (AMD EPYC), summing to 4 s.", "HSE06+SOC single point with band energies, 2 runs (4 atoms, 75 k-points, light settings): 24 s (bands at 20 k-points) and 41 s (bands at 26 k-points) on 16 vCPUs (AMD EPYC).", "BoltzTraP2, band interpolation and Boltzmann transport (4 atoms, 6 bands, 128 irreducible k-points): 6 s on 4 vCPUs (AMD EPYC).", "BoltzTraP2, band interpolation and search for valleys (4 atoms, 6 bands, 128 irreducible k-points): 4 s on 4 vCPUs (AMD EPYC).", "Together these used 23 vCPU-minutes."]}}